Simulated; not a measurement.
{"formula": "CuMnO3F", "space_group": "C2/m", "property": "orbital make-up of the electronic states", "method": {"name": "r²SCAN+U (U = 3 eV on Cu and 1.7 eV on Mn), with Löwdin's projections of the states", "program": "our DFT code", "known_error": "In our tests on eleven compounds of Cr to Ni, VASP's U, which acts on other orbitals than our DFT code's, gave the d states 1 to 9 points more of the valence edge, in one made the lowest empty state another band's, and moved the d states' centre up by up to 0.4 eV and the anion's p down by up to 0.6 in the five where those were compared, while another choice of orbitals often changes a share by 10 to 60% of itself."}, "notes": ["Our DFT code projects the states on free atoms' orbitals, made orthogonal by Löwdin's method, and our own script averages over energy, so counts and shares are approximate.", "A shell's centre is the mean energy of the middle 80% of its filled states, over all its element's atoms, and its marks are the means around their 10% and 90% points. Its count includes its share of the bonds, so a formally empty shell has one too.", "What a shell has below the lowest energy that is counted, as in the 2s bands of N, O and F, is left out, so its count can be short.", "Energies are from the Fermi level, and states are counted down to −12 eV. A shell may have gaps between its marks, so its centre is a mean and needn't be a level. Weight in a distant band can pull a mark far out, and the centre too.", "The U lowers the filled states of the shell that it acts on and raises the empty ones, so these figures depend on its size.", "Densities of states are of both spins, and are converged to about 5%, except beside narrow peaks and in dips. Those at the Fermi level are averaged over about 0.1 eV, so beside a steep edge they take in its tail.", "The rest of the states lies in shells that aren't named, such as most elements' outer s, or in no orbital, as between the atoms. Most metals' empty p shells aren't projected on, so their neighbours' counts and shares take in part of that weight.", "The remaining notes are on the crystal's structure and ground state.", "r²SCAN+U can choose the wrong magnetic order, or give one to a crystal that really has none."], "caution": "The crystal's structure or ground state is in some doubt; see the notes after the results.", "structure": {"cell": {"a": 8.726, "b": 5.879, "c": 6.038, "beta": 132.34}, "sites": [["Cu", "4e", 0.25, 0.25, 0], ["Mn", "4i", 0.2237, 0, 0.4762], ["O", "4i", 0.0709, 0, 0.8402], ["O", "8j", 0.2241, 0.2533, 0.6697], ["F", "4i", 0.4935, 0, 0.2122]], "relaxed_in": "r²SCAN+U (U = 3 eV on Cu and 1.7 eV on Mn)", "starting_structure": "a calculated one, made by putting other elements into a structure from the Materials Project or the Crystallography Open Database and relaxing it with the learned potential PET-OMat"}, "values": {"filled_shells": {"Cu 3d": {"electrons_per_atom": 9.0, "centre_eV": -4.0, "lower_mark_eV": -6.0, "upper_mark_eV": -1.5}, "Mn 3d": {"electrons_per_atom": 4.7, "centre_eV": -4.26, "lower_mark_eV": -6.4, "upper_mark_eV": -1.6}, "O 2p": {"electrons_per_atom": 4.9, "centre_eV": -3.12, "lower_mark_eV": -6.2, "upper_mark_eV": -0.6}, "F 2p": {"electrons_per_atom": 5.6, "centre_eV": -3.97, "lower_mark_eV": -6.3, "upper_mark_eV": -1.3}}, "mean_states_per_eV_per_atom_in_ranges_from_the_fermi_level": {"−1.5 to 0 eV": 0.71, "−0.3 to 0 eV": 0.29, "0 to 0.3 eV": 0.047, "0 to 1.5 eV": 0.22}, "shares_at_the_fermi_level_percent": {"O 2p": 70, "Mn 3d": 14, "Cu 3d": 10, "F 2p": 4, "the rest": 3}}, "ground_state": {"method": "r²SCAN+U", "program": "our DFT code", "energy_above_hull_meV_per_atom": 159, "magnetic_order": "ferromagnetic"}, "notes_on_the_results": {"notes": ["Within 1.5 eV of the Fermi level the density of states, per eV and atom and averaged over about 0.1 eV, is highest (1.00) at −0.85 eV. Within 1.5 eV of the Fermi level it is lowest (0.018) at the upper end of that range.", "The remaining notes are on the crystal's structure and ground state.", "The crystal's relaxation began in space group Imma with 12 atoms in the primitive cell, and didn't keep that symmetry.", "The electrons with a U may settle in several states, and this is the lowest that a search found in this cell.", "The crystal comes out as a metal with its U, which suits insulators: a U favours moments, and an order of charges or orbitals that would open a gap can be missed."]}, "run_times": {"this_property": ["Our DFT code, r²SCAN+U single point with density of states (24 atoms, 196 k-points, 1,568-point k-mesh for the density of states, spin-polarised): 2.7 min on 16 vCPUs (AMD EPYC)."]}}